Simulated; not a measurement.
{"material": "amorphous SiO₂/largely crystalline HfO₂ with an oxide layer of 75% Hg and 25% Ta", "family": "dipole layers between amorphous silica and largely crystalline hafnia", "design": {"dopant": "Hg", "codopant": "Ta", "share": 25}, "added_cations_1e14_per_cm2": {"Hg": 5.44, "Ta": 1.81}, "method": "Learned potentials made this structure. NEP89 quenched the two films, and PET-MAD relaxed them, and then, with every mass set to 25 u, melted the middle of the stack at 5000 K, held it at 3200 K for 4.5 ps, cooled it to 1400 K in 9 ps and then to 100 K, and relaxed it. r²SCAN at 500 eV (PAW, Γ point, dipole correction) then relaxed it for up to 12 steps, towards 0.12 eV/Å. Atoms tagged 0 stayed where the potentials put them, and those tagged 2 moved as one body. The undoped stacks' and crystalline oxides' values were calculated beforehand in the DFT code, with the same PAW files. A threshold shift is the vacuum step of a blank, which is the same stack with a layer of HfO₂, less this stack's.", "check_against_measurements": "This method missed its check: for six elements, differences between mean shifts were 0.32 V off, where 0.25 was allowed and predicting no change gives 0.44. That supports a large change's direction, and not its size. The other quantities are unchecked. No measured shift was compared for Hg.", "limits": "There is no silicon channel, gate metal or fixed charge, and the layer was put at the interface by hand. The potentials have no explicit long-range electrostatics. PET-MAD's energies favour large dipoles more than r²SCAN's do, so it probably exaggerates differences between layers. The slab's free faces can set its gap. The melt's height is fixed by an assumed volume for each oxide, which the added thickness mostly repeats.", "note": "This is one small glass. Its step scatters from glass to glass by 0.6 to 1.2 V, depending on the layer, so only the mean of many is a prediction. A state's shares are as the DFT code divides it among the atoms, and another division would give other shares.", "zero_of_the_shifts": "The blank only adds HfO₂ to HfO₂, which should shift nothing, yet its vacuum step lies 0.26 ± 0.05 V from that of the stack with no layer, for an unknown cause. So the zero of these shifts is unsure by about that much, and those from the blank were mostly more negative than the measured ones.", "r2SCAN": {"vacuum_step_hafnia_less_silica_eV": -0.747, "slab_gap_eV": 2.216, "highest_filled_state_shares": {"Si": 0.0, "O": 0.83, "Hf": 0.04, "Hg": 0.13, "Ta": 0.0}, "lowest_empty_state_shares": {"Si": 0.02, "O": 0.51, "Hf": 0.03, "Hg": 0.44, "Ta": 0.0}, "threshold_shift_V": -0.853, "largest_force_left_eV_per_angstrom": 1.609, "dopants": {"Hg": {"effective_coordination_number": 2.78, "oxygen_bond_angstrom": 2.087, "share_of_its_oxygens_on_Si": 0.43, "share_of_its_oxygens_on_Hf": 0.57}, "Ta": {"effective_coordination_number": 4.36, "oxygen_bond_angstrom": 1.874, "share_of_its_oxygens_on_Si": 0.33, "share_of_its_oxygens_on_Hf": 0.67}}, "Si_O_Si_bridges": 42, "oxygens_on_one_Si": 12, "O_O_bonds": 0}, "structure_from_the_learned_potentials": {"cell_angstrom": [10.5, 10.5, 29.0], "elements": "Si Si Si Si O Si O O O O O O O O Si O Si O O O O Si Si O Si O Si Si O Si O Si O O Si O O Si Si O Si O O O Si O Si O O O O O O O O Si O O O Si O O O O O O Si O O O Si O O O O Hf Hf Hf O O Hf O Hf O Hf O O Hf O O Hf Hf O O Hf Hf O O Hf Hf O O O O Hf O O Hf O Hf O O Hf O O O O O O O Hf O O O O Hf Hf O O O O O Hf Hf O O O O O O O O Hf Hf Hg O Hg O O Hg Ta O O Hg O O O Hg Ta O Hg O O", "tags": "1011010101001010100110011001000000101001000111001101111100101101010111101222222221111221111221211111112211122121212122121112112122111222121222221111111111111111111", "positions_angstrom": [[3.104, 1.027, 16.341], [0.029, 0.477, 6.206], [5.226, 1.498, 10.916], [1.437, 1.026, 9.903], [0.359, 4.674, 5.567], [8.23, 2.41, 11.224], [9.82, 3.483, 7.589], [9.127, 1.074, 11.477], [0.684, 6.24, 7.777], [4.003, 10.194, 16.307], [0.181, 1.954, 5.555], [3.672, 9.9, 7.858], [10.292, 7.491, 9.992], [10.15, 7.222, 5.578], [4.23, 4.036, 9.42], [7.643, 7.976, 5.656], [10.312, 6.11, 9.137], [6.54, 6.491, 7.454], [8.519, 3.264, 5.286], [5.021, 0.165, 9.967], [1.427, 8.173, 11.964], [5.299, 6.483, 8.466], [2.772, 0.63, 7.257], [4.742, 1.293, 12.436], [8.496, 10.076, 11.359], [7.267, 3.893, 7.509], [9.726, 9.904, 8.727], [1.466, 3.964, 10.648], [4.418, 3.445, 7.958], [9.18, 8.419, 6.083], [9.658, 9.838, 5.407], [4.358, 3.107, 6.387], [4.987, 6.878, 5.375], [2.139, 1.494, 8.485], [8.883, 6.151, 13.601], [1.559, 10.446, 6.415], [3.364, 9.356, 13.043], [0.732, 6.16, 6.147], [6.57, 6.749, 5.866], [5.293, 8.046, 9.008], [3.713, 6.039, 6.038], [9.44, 8.628, 7.702], [3.912, 6.239, 7.642], [4.444, 2.808, 10.421], [4.359, 9.353, 9.244], [1.818, 3.936, 12.243], [8.556, 4.02, 8.463], [9.779, 0.637, 7.651], [7.189, 9.811, 12.199], [9.966, 6.467, 12.421], [2.232, 6.563, 5.645], [0.903, 2.456, 10.406], [5.251, 5.318, 9.607], [9.57, 9.059, 12.012], [8.555, 3.236, 9.867], [10.406, 7.776, 11.585], [7.074, 5.351, 5.216], [8.817, 5.601, 8.786], [7.372, 6.187, 13.056], [9.993, 3.36, 5.978], [0.354, 5.021, 10.207], [2.193, 0.382, 11.236], [3.708, 4.437, 5.69], [0.566, 10.184, 9.583], [3.584, 1.677, 6.298], [8.352, 3.225, 12.596], [7.146, 3.866, 5.884], [2.717, 4.468, 9.744], [3.292, 8.755, 10.318], [8.462, 9.837, 9.737], [2.54, 9.298, 11.639], [5.812, 2.971, 5.654], [2.714, 3.305, 18.652], [0.798, 6.767, 23.732], [7.802, 6.767, 23.725], [4.301, 0.148, 22.254], [6.05, 2.813, 23.355], [7.801, 0.15, 22.256], [6.051, 4.283, 21.962], [9.553, 6.812, 21.769], [9.55, 2.812, 23.361], [6.2, 0.425, 18.139], [4.481, 9.592, 18.374], [8.044, 2.865, 19.592], [0.195, 1.057, 16.589], [6.052, 6.811, 21.769], [9.551, 4.284, 21.97], [5.818, 3.138, 16.216], [2.112, 0.868, 17.652], [4.289, 5.818, 20.107], [7.754, 9.54, 18.412], [7.801, 5.398, 22.251], [7.797, 3.96, 23.782], [0.856, 5.621, 20.197], [0.801, 5.4, 22.257], [7.757, 4.511, 18.374], [5.935, 3.169, 18.253], [7.876, 8.15, 19.86], [0.944, 4.285, 18.687], [2.347, 1.694, 19.68], [10.42, 2.642, 17.793], [7.854, 3.747, 16.377], [2.547, 1.564, 21.772], [2.55, 9.536, 21.971], [9.686, 1.604, 19.639], [0.81, 0.406, 20.126], [6.031, 8.409, 18.08], [0.799, 0.15, 22.257], [6.052, 1.56, 21.771], [5.988, 6.937, 19.642], [2.547, 6.815, 21.773], [6.764, 1.845, 10.888], [4.301, 5.399, 22.253], [4.277, 8.376, 19.969], [4.302, 6.765, 23.727], [6.698, 2.377, 14.587], [9.55, 9.535, 21.965], [4.302, 3.958, 23.78], [4.25, 0.736, 19.852], [6.052, 9.533, 21.965], [6.269, 1.743, 19.612], [7.851, 0.38, 20.093], [0.432, 9.556, 15.841], [0.8, 1.518, 23.732], [9.624, 5.341, 18.29], [9.634, 6.979, 19.646], [2.55, 2.812, 23.357], [0.685, 2.931, 20.175], [7.799, 9.209, 23.782], [0.798, 9.21, 23.783], [9.452, 0.273, 17.991], [2.142, 5.861, 17.987], [2.546, 7.157, 19.613], [2.549, 8.063, 23.359], [4.301, 9.207, 23.781], [0.801, 3.96, 23.785], [7.736, 5.607, 20.155], [7.801, 1.518, 23.731], [0.763, 8.063, 19.674], [4.3, 1.516, 23.726], [2.551, 4.285, 21.968], [9.55, 1.564, 21.775], [6.051, 8.061, 23.355], [9.55, 8.062, 23.355], [2.563, 5.474, 13.236], [4.04, 2.296, 16.215], [2.992, 1.601, 13.433], [6.334, 5.81, 18.022], [7.893, 9.619, 16.162], [5.365, 9.45, 12.787], [9.348, 8.578, 16.029], [1.925, 1.267, 15.194], [9.21, 7.944, 17.744], [5.577, 6.532, 13.895], [2.966, 8.332, 17.869], [3.535, 6.848, 14.306], [9.631, 1.805, 15.059], [3.782, 5.356, 16.956], [8.43, 3.109, 14.556], [9.128, 7.332, 14.689], [2.696, 8.294, 15.74], [9.328, 4.813, 14.38], [5.14, 4.838, 15.54]]}, "structure_after_r2SCAN": {"cell_angstrom": [10.5, 10.5, 29.0], "elements": "Si Si Si Si O Si O O O O O O O O Si O Si O O O O Si Si O Si O Si Si O Si O Si O O Si O O Si Si O Si O O O Si O Si O O O O O O O O Si O O O Si O O O O O O Si O O O Si O O O O Hf Hf Hf O O Hf O Hf O Hf O O Hf O O Hf Hf O O Hf Hf O O Hf Hf O O O O Hf O O Hf O Hf O O Hf O O O O O O O Hf O O O O Hf Hf O O O O O Hf Hf O O O O O O O O Hf Hf Hg O Hg O O Hg Ta O O Hg O O O Hg Ta O Hg O O", "tags": "1011010101001010100110011001000000101001000111001101111100101101010111101222222221111221111221211111112211122121212122121112112122111222121222221111111111111111111", "positions_angstrom": [[2.909, 1.315, 16.24], [0.029, 0.477, 6.206], [5.259, 1.457, 10.93], [1.472, 0.997, 9.91], [0.359, 4.674, 5.567], [8.218, 2.411, 11.231], [9.82, 3.483, 7.589], [9.25, 1.174, 11.514], [0.684, 6.24, 7.777], [3.896, 10.568, 16.198], [0.181, 1.954, 5.555], [3.672, 9.9, 7.858], [10.362, 7.479, 9.988], [10.15, 7.222, 5.578], [4.28, 4.033, 9.428], [7.643, 7.976, 5.656], [10.326, 6.089, 9.147], [6.54, 6.491, 7.454], [8.519, 3.264, 5.286], [5.015, 0.131, 9.981], [1.594, 8.103, 11.944], [5.299, 6.483, 8.466], [2.772, 0.63, 7.257], [4.723, 1.308, 12.431], [8.674, 10.152, 11.418], [7.267, 3.893, 7.509], [9.726, 9.904, 8.727], [1.497, 3.949, 10.69], [4.418, 3.445, 7.958], [9.18, 8.419, 6.083], [9.658, 9.838, 5.407], [4.358, 3.107, 6.387], [4.987, 6.878, 5.375], [2.139, 1.494, 8.485], [8.762, 6.406, 13.462], [1.559, 10.446, 6.415], [3.634, 9.306, 12.858], [0.732, 6.16, 6.147], [6.57, 6.749, 5.866], [5.354, 8.058, 8.963], [3.713, 6.039, 6.038], [9.44, 8.628, 7.702], [3.912, 6.239, 7.642], [4.648, 2.833, 10.399], [4.389, 9.334, 9.206], [1.827, 3.97, 12.278], [8.556, 4.02, 8.463], [9.779, 0.637, 7.651], [7.504, 9.782, 12.432], [10.039, 6.59, 12.456], [2.232, 6.563, 5.645], [0.979, 2.425, 10.459], [5.274, 5.33, 9.604], [9.849, 9.189, 11.944], [8.472, 3.213, 9.847], [10.56, 7.825, 11.562], [7.074, 5.351, 5.216], [8.817, 5.601, 8.786], [7.345, 6.483, 12.67], [9.993, 3.36, 5.978], [0.376, 4.97, 10.178], [2.276, 0.304, 11.179], [3.708, 4.437, 5.69], [0.588, 10.177, 9.545], [3.584, 1.677, 6.298], [8.211, 3.329, 12.546], [7.146, 3.866, 5.884], [2.773, 4.417, 9.805], [3.289, 8.666, 10.181], [8.51, 9.88, 9.8], [2.691, 9.226, 11.563], [5.812, 2.971, 5.654], [2.504, 3.764, 18.577], [0.547, 7.248, 23.589], [7.551, 7.247, 23.582], [4.05, 0.628, 22.111], [5.8, 3.293, 23.212], [7.55, 0.63, 22.113], [5.8, 4.764, 21.819], [9.302, 7.292, 21.626], [9.299, 3.292, 23.218], [5.975, 1.075, 17.871], [4.17, 10.08, 18.218], [7.807, 3.341, 19.414], [0.04, 1.356, 16.492], [5.801, 7.291, 21.626], [9.3, 4.764, 21.828], [5.632, 3.132, 16.208], [1.962, 1.156, 17.589], [4.083, 6.234, 19.911], [7.511, 10.058, 18.227], [7.55, 5.878, 22.109], [7.546, 4.44, 23.639], [0.57, 6.101, 20.053], [0.55, 5.88, 22.114], [7.508, 4.978, 18.226], [5.632, 3.727, 18.243], [7.628, 8.653, 19.71], [0.672, 4.764, 18.524], [2.092, 2.135, 19.56], [10.312, 3.022, 17.652], [7.62, 3.965, 16.357], [2.296, 2.044, 21.629], [2.299, 10.016, 21.828], [9.455, 2.09, 19.491], [0.548, 0.876, 19.983], [5.768, 8.975, 17.993], [0.548, 0.63, 22.114], [5.802, 2.041, 21.629], [5.774, 7.513, 19.526], [2.296, 7.295, 21.631], [6.845, 1.612, 10.96], [4.05, 5.879, 22.11], [3.971, 8.813, 19.801], [4.052, 7.245, 23.584], [6.528, 2.507, 14.546], [9.299, 10.015, 21.823], [4.051, 4.438, 23.637], [4.033, 1.192, 19.733], [5.801, 10.013, 21.822], [6.024, 2.216, 19.51], [7.562, 0.854, 19.935], [0.024, 9.957, 15.697], [0.549, 1.998, 23.589], [9.36, 5.799, 18.124], [9.37, 7.458, 19.491], [2.3, 3.292, 23.214], [0.447, 3.411, 20.035], [7.548, 9.689, 23.639], [0.547, 9.69, 23.64], [9.197, 0.744, 17.869], [1.851, 6.279, 17.867], [2.224, 7.598, 19.442], [2.298, 8.543, 23.216], [4.05, 9.687, 23.638], [0.55, 4.441, 23.642], [7.488, 6.101, 19.992], [7.55, 1.998, 23.588], [0.498, 8.556, 19.494], [4.049, 1.996, 23.583], [2.3, 4.765, 21.825], [9.299, 2.044, 21.632], [5.8, 8.541, 23.212], [9.299, 8.542, 23.212], [2.612, 5.501, 13.26], [3.743, 2.649, 16.19], [2.948, 1.458, 13.382], [6.102, 6.36, 17.861], [7.563, 10.056, 16.011], [5.608, 9.41, 12.714], [8.989, 8.96, 15.826], [1.761, 1.47, 15.07], [8.917, 8.421, 17.593], [5.866, 6.047, 14.23], [2.736, 8.699, 17.64], [3.616, 6.962, 14.115], [9.494, 2.104, 14.976], [3.967, 5.346, 17.789], [8.228, 3.326, 14.509], [8.801, 7.607, 14.556], [3.04, 7.769, 15.869], [9.007, 5.073, 14.349], [4.898, 4.854, 15.598]]}, "run_times": ["melt and quench of 2 cells with the learned potential PET-MAD, 64 runs (163 atoms): 2,090 to 4,747 s each on 4 vCPUs (AMD EPYC, Intel Xeon).", "r²SCAN relaxation, 121 runs (163 atoms): 178 to 1,068 s each on 16 vCPUs (AMD EPYC, Intel Xeon).", "HSE06 single point, 3 runs (163 atoms): 569 to 988 s each on 16 vCPUs (AMD EPYC, Intel Xeon)."]}